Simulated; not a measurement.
{"formula": "NaBa2AcSe4", "space_group": "P2/m", "property": "effective masses", "method": {"name": "r²SCAN+rVV10 without spin–orbit coupling or phonons, as the bare bands' conductivity masses, averaged over each edge's carriers at 300 K", "program": "The DFT code and BoltzTraP2 26.3.1", "known_error": "In our tests against HSE06 with spin–orbit coupling, r²SCAN's mean masses were 8% off for the electrons of 12 semiconductors and 13% off for the holes of nine, which were mostly too light."}, "notes": ["A carrier's mass is the harmonic mean over directions.", "The distance to the next band is the least at one k-point, among the states within 0.1 eV of the edge.", "Spin–orbit coupling on its heavy atoms can change the masses markedly.", "Coordinates of k are in the reciprocal axes of the conventional cell.", "The remaining notes are on the crystal's structure and ground state.", "The gap in r²SCAN+rVV10 is typically 20 to 30% too narrow, by our tests."], "structure": {"cell": {"a": 7.781, "b": 4.578, "c": 7.864, "beta": 108.97}, "sites": [["Na", "1a", 0, 0, 0], ["Ba", "1f", 0, 0.5, 0.5], ["Ba", "1g", 0.5, 0, 0.5], ["Ac", "1e", 0.5, 0.5, 0], ["Se", "2m", 0.2566, 0, 0.7669], ["Se", "2n", 0.2527, 0.5, 0.2387]], "relaxed_in": "r²SCAN+rVV10", "starting_structure": "a calculated one from the Alexandria database"}, "values": {"electron_mass_mₑ": 0.46, "electron_masses_by_direction_mₑ": {"along b": 0.32, "along [101]": 0.33, "along [10−1]": 2.7}, "electron_density_of_states_mass_mₑ": 0.64, "effective_density_of_conduction_states_at_300_K_per_cm3": 1.3e+19, "conduction_bottom_at": "Γ", "distance_to_the_next_conduction_band_eV": 1.52, "hole_mass_mₑ": 1.4, "hole_masses_by_direction_mₑ": {"at 2° from [101]": 0.84, "along b": 1.3, "along [10−1]": 4.2}, "hole_density_of_states_mass_mₑ": 3.0, "effective_density_of_valence_states_at_300_K_per_cm3": 1.3e+20, "valence_top_at": "near k = (0, 0.11, 0)", "distance_to_the_next_valence_band_eV": 0.0}, "ground_state": {"method": "r²SCAN+rVV10", "program": "dft", "energy_above_hull_meV_per_atom": 32, "magnetic_order": "none"}, "run_times": {"this_property": ["r²SCAN+rVV10 single point with band energies, 5 runs (8 atoms, 32 k-points): from 14 s (bands at 72 k-points) to 37 s (bands at 320 k-points) on 16 vCPUs (Intel Xeon), summing to 2.4 min.", "r²SCAN+rVV10 single point with band energies, 2 runs (8 atoms, 32 k-points): 13 s (bands at 1 k-point) and 21 s (bands at 43 k-points) on 4 vCPUs.", "BoltzTraP2, band interpolation and Boltzmann transport (8 atoms, 5 bands, 634 irreducible k-points): 26 s on 4 vCPUs (AMD EPYC).", "Together these used 42 vCPU-minutes."]}}